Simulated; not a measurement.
{"formula": "K2AuBi", "space_group": "Cmcm", "property": "large polarons", "method": {"name": "r²SCAN+rVV10, by Fröhlich's model and Feynman's solution of it, from the band masses, the Born charges and the vibrations at Γ, with the response to a field in r²SCAN", "program": "dft", "known_error": "In our tests on six simple semiconductors and halides, the electrons' coupling lay within 20% of the value that follows from measurements in five (listed by Devreese, arXiv:cond-mat/0004497) and was half of it in CuCl (whose measured phonon we took from memory), and holes, edges of d or f bands and compounds of Pb, Bi or Po weren't tested."}, "notes": ["Spin–orbit coupling is left out. Where an edge is made of the levels of Au or Bi, other than s levels, it can change that carrier's mass severalfold, and the other values change with the mass.", "Masses are in electron masses, at the polar phonons' energy from each band edge, and α is the Fröhlich coupling. The model leaves out short-range forces, which can trap a carrier whatever its α.", "Here k is in the reciprocal vectors of the cell that is given.", "The remaining notes are on the crystal's structure and ground state.", "With spin–orbit coupling a gap in r²SCAN+rVV10 is usually too narrow, so it needn't be nearer the real one than the gap without."], "caution": "Some of these results are doubtful; see the notes after them.", "values": {"electron_frohlich_coupling": null, "electron_polaron_binding_meV": null, "electron_polaron_mass_m_e": null, "hole_frohlich_coupling": null, "hole_polaron_binding_meV": null, "hole_polaron_mass_m_e": null, "mean_longitudinal_polar_phonon_meV": null}, "structure": {"cell": {"a": 10.576, "b": 7.872, "c": 6.583}, "sites": [["K", "8g", 0.1702, 0.3214, 0.25], ["Au", "4a", 0, 0, 0], ["Bi", "4c", 0, 0.721, 0.25]], "relaxed_in": "r²SCAN+rVV10", "starting_structure": "a calculated one from the Materials Project"}, "ground_state": {"method": "r²SCAN+rVV10", "program": "dft", "energy_above_hull_meV_per_atom": 0, "magnetic_order": "none"}, "notes_on_the_results": {"notes": ["A polar vibration is so soft that the coupling depends on small errors in the forces. The lowest polar one lies at 24 cm⁻¹, and its kinetic energy is 79% Au and 16% Bi. Adding (2.5 meV)² to the square of each vibration's energy changes the coupling by more than our limit of 8%.", "ε∞ is 8.11 and ε₀ is 14.3, and 1/ε∞ − 1/ε₀, as a mean over directions, is 0.0535. The longitudinal polar modes that screen most lie between 3 and 18 meV. One mean stands for them only roughly. Of all this, only ε∞ counts as a value.", "Electrons, at Γ: the conductivity mass is 0.36, and α uses ⟨√m⟩² = 0.43. Summed over the polar modes, α is 1.44, and with a mean phonon of 10 meV the length √(ħ/2mω) is 30.2 Å. The polaron is bound by 14.3 meV, and its mass is 0.49. With the band's anisotropy, the coupling is taken to add to the polaron's mass as α = 1.60 would in a round band. By direction and band, the masses run from about 0.17 to 1.1 or more, so one mass stands for them only roughly. None of these numbers for the electrons counts as a value, since they rest on that soft vibration.", "Holes, at the zone-boundary point k = (1, 0, 0): the conductivity mass is 1.1, and α uses ⟨√m⟩² = 1.1. Summed over the polar modes, α is 2.25, and with a mean phonon of 10 meV the length √(ħ/2mω) is 18.4 Å. The polaron is bound by 22.9 meV, and its mass is 1.7. Another valley at a point near k = (0, 0, 0.08), 0.10 eV further from the gap, is left out. None of these numbers for the holes counts as a value, since they rest on that soft vibration.", "With so narrow a calculated gap, ε∞ and a light band's mass can be far off, and the polarons' values with them.", "The remaining notes are on the crystal's structure and ground state.", "Spin–orbit coupling narrows the gap in r²SCAN+rVV10 little, if at all. In our tests on such compounds of Pb, Bi or Po, that gap was typically 20 to 30% narrower than HSE06's, which may itself be too wide."]}, "run_times": {"this_property": ["r²SCAN+rVV10 finite-difference Γ-point phonons with their ground state (8 atoms, 105 k-points): 47 s on 16 vCPUs (AMD EPYC).", "r²SCAN DFPT permittivity and Born charges with their ground state (8 atoms, 105 k-points, further k-points of its own for the field's response): 35 s on 16 vCPUs (AMD EPYC).", "r²SCAN+rVV10 single point with band energies, 4 runs (8 atoms, 36 k-points): from 9 s (bands at 7 k-points) to 18 s (bands at 56 k-points) on 4 vCPUs (AMD EPYC), summing to 52 s.", "Together these used 25 vCPU-minutes."]}}